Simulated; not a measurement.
{"film": "Ir", "face": "Ir(100)", "precursor": "Ir(EtCp)(chd)", "co_reactants": ["H2O"], "abbreviations": {"EtCpH": "1-ethylcyclopentadiene, C7H10", "EtCp": "ethylcyclopentadienyl, C7H9", "chd": "1,3-cyclohexadiene, C6H8", "C6H6": "benzene, C6H6"}, "about": "A calculated cycle of thermal atomic layer deposition (ALD), in growth on one face of the film itself, so it says nothing of nucleation on another material. Its values are calculated, and use a measurement only where they say so. The precursor and the process may never have been tried, and volatility wasn't calculated. * marks an adsorbed species, (g) a gas and (s) a solid. Formulas show which atoms are joined, and no multiple bonds.", "caveat": "In rev-vdW-DF2's tests of this slab with Cl, CO and an adatom, a finer k-mesh than the energies' moved an energy of adsorption by up to 0.009 eV (0.5%), a wider cell (where the site was the same) by 0.02 eV (0.9%), and more held layers by 0.06 eV (3.3%), where the percentages are of those energies' mean size. This face is as it was cut. A real clean Ir(100) takes on a denser, nearly hexagonal top layer, which many adsorbates undo, and which wasn't calculated.", "series": ["Thermal ALD on Ir(100) with H2O, in which the metal's precursor changes", "Thermal ALD on Ir(100) from Ir(EtCp)(chd), in which the co-reactant changes", "Thermal ALD from Ir(EtCp)(chd) and H2O, in which the film or its face changes"], "conditions": "Ir(EtCp)(chd) at 10 Pa for 2 s, then H2O at 100 Pa for 10 s, each followed by 5 s in vacuum.", "method": {"slab": "The slab was cut from the crystal at rev-vdW-DF2's lattice (a = 3.859 Å), and is 7.7 Å thick, with its lowest 60% of atoms held. In rev-vdW-DF2 its surface energy is 22% above that of the lowest face that was tried, (111).", "dft": "Plane-wave PAW DFT in our DFT code. Each adsorbed fragment and each step was calculated alone on a slab about 11 to 14 Å wide. Learned potentials proposed poses and paths, and rev-vdW-DF2 gave the structures and the adsorbates' harmonic vibrations. r²SCAN+rVV10, optB88-vdW and RPBE are single points on those. optB88-vdW is close kin to rev-vdW-DF2, so their agreement shows little. RPBE has no dispersion, and can leave a molecule unbound on those structures, which acts as a false barrier to its landing, so its kinetics means little for bulky precursors.", "network": "The steps were listed by rule: the loss of each ligand, the scissions of small fragments, chosen transfers of H and of ligands, and the ways to volatile products. A step outside that list may be faster. A metal complex or silane that any of our cycles doses is taken only in the pose in which it lands, even where a step makes it on the face. Some have a form that is lower by 0.2 to about 2 eV, so such a step can be far too slow. A larger ligand breaks down only by the one or two routes that a rough search with the learned potential PET-MAD found easiest, and takes H in one order. That choice matters: for one Ru precursor, adding other cycles' carbon fragments cut the growth 7 to 600 times, and the precursor's own deposition thousands of times.", "rates": "Harmonic transition-state theory, on the adsorbates' own modes less a saddle's lowest, with those under 50 cm⁻¹ raised to that, and ideal gases with their full entropy. There's no tunnelling, and equivalent paths count once. Diffusion and a molecule's landing in its adsorbed state are assumed to have no barrier. An atom joins or leaves a solid, with no barrier, as a bare adatom. On a flat face a lone one usually lies well above the solid, so the last ligand may leave more easily at a real step or island. A metal atom can also do so with one of the face's O, as at a kink, and in a further run with one halogen. Either can give etching, which may or may not be real. Where DFT's layers of a compound film's own elements, or of Al or Zn, gather into islands, atoms also pass straight between those and the solids, which can speed etching as well as growth, though a step's values are a lone adatom's. Other atoms first have to leave theirs.", "simulation": "Our own mean-field rate equations, with 15 sites a nm² and nothing fitted to measurements, ran from the clean face for up to 100 cycles. Residues can go on building up for thousands, so even a growth that isn't marked as still changing may later fall, or stop. By-products never return, one with a metal, Si or B but no C or H leaves no faster than its vapour pressure in that functional allows (where it isn't also a reactant, and the calculated solids and 100 Pa of O2 can make it up; RPBE's is often many powers of ten above the others', and can give false etching), and the face keeps its structure. In a cycle, residues stay on top and block the face, and a solid that their chemical potentials favour is only noted. The precursor was also run by itself, on the steps that all its cycles on this face share, and once more with its metal's carbides, nitrides, oxides and phosphides free to grow and one atomic layer of the film within reach. Any carbon of its own can also become graphite, with no barrier, in a third such run, and in no other. In those three its own O, and its N except on a nitride, are crowded as its other fragments are. No other solid has a surface of its own, so the model can miss the growth of an oxide that ends a real window. The cycles ended sooner only where they repeated exactly, or were very slow to integrate. Any others are marked as still changing if their deposit varied by over 5% plus 0.005 atoms a nm² in the last 30, unless they swing. A swing's mean can depend on the time steps. Bare foreign adatoms that are under 1e-20 a site name no solid, unless the face also holds islands of them, or bare carbon chains.", "crowding": "A fragment's binding weakens as in DFT's layers of it, or of one with the same two or more atoms other than H, and steeply beyond the densest, which a small cell can make too sharp for a large ligand. Any other, and NH3, is raised by the layer's spreading pressure times its van der Waals footprint, and if it's volatile by at most its binding. Any attraction in DFT's layers is left out, unless single atoms gather into islands. A gas with a calculated vapour pressure counts as volatile above 1e-4 Pa, a sharp switch that can itself start or stop the growth. Only this cycle's own layers lend their curves, so another cycle on this face may crowd the same fragment differently. A molecule that may lie on top of the layer takes almost no room, so one that evaporates slowly can pile up past a layer. A metal complex's saddle is raised as its reactants are, and any other by the mean of its two sides. There are no hydrogen bonds between unlike species, so NH3 and H2O are hindered too much. In 5678 of our rev-vdW-DF2 calculations of a fragment or a saddle in a layer of another, made after this rule was chosen, the mean rise was 0.52 eV, and 0.80 eV by this rule, whose mean error was 0.50 eV (77% of the rises' mean size). 40% of those layers were of O, CO, Cl or F, and 75% on pure metals. A full layer can jam, since a step's products need their whole size in it, which can give a false lack of growth. Growth can be very sensitive to those sizes: making one residue 7% smaller cut one cycle's a hundredfold, and giving fragments that differ only in H their own sizes, in place of one, moved some onsets by over 200 K, in several functionals alike. The model also assumes that H crowds only H, that bare metal atoms crowd only each other, that a co-reactant's own O, N, halogen, Si, B, Al or Zn species crowd only each other (but for O beside a halide or oxide precursor), and that all the rest crowd each other. In DFT's layers those groups do crowd each other. The assumption stands in for a real layer's defects and for reactions on top of it, so the groups' amounts can add up to more than a real face holds. One further run has a single group. Where a layer was calculated in two cells, and its lone fragment binds more strongly in the wider one than in the narrower, that gain is left out, as is any smaller repulsion."}, "checks_against_measurements": ["This model missed our pass mark against published processes (70% of each outcome right, and temperatures within 50 K, better than guessing their median and 75% in order). So did an earlier version, whose cases guided its changes. It ran at its own doses, on flat faces, and is fitted to no case, but wasn't built blind to any. Growth counted, self-limited or not, at any temperature that the paper tried, unless one foreign solid stayed favoured. The figures are rev-vdW-DF2's. Its new cases are too few for a pass. Of 6 processes that grew the metal, it grew it in 3, but all of those are just old cases with one more dose. In 6 that grew an oxide or a nitride, it grew no metal, but nothing else either. For 7 precursors, its temperatures of decomposition were a mean 219 K from the published ones (42% of the absolute temperature; +162 K with its sign), or 120 K (23%; +40 K) if their carbon can become graphite, against 85 K for guessing their median. Many of the published ones are only upper bounds, and one is disputed. On the old cases, which are no test of the changes, it grew the metal in 19 of the 24 that did (RPBE in 4, and rev-vdW-DF2 in 2 if every adsorbate crowds every other), and wrongly in 3 of the 11 that didn't. It was off by 78 K (16%; +58 K) in 18 lowest reported temperatures of growth, against 47 K for guessing, and by 267 K (50%; +255 K) in 8 of decomposition, or 126 K (24%; +37 K) with graphite, against 86 K. Temperatures outside 50 to 650 °C count as those ends, and without graphite 9 of the 15 precursors didn't decompose below 650 °C. Most of the processes that grew the metal burn the ligands of Ru, Rh or Ir, and none confirms the model's growth from a chloride, or of a silicide or an aluminide.", "The model also missed our pass mark on published processes for Co, Cu, Ni, Pt, W and four nitrides, with no silicide or aluminide among them. They were listed beforehand, but the model was then changed after runs on closely related cycles, and a few weren't calculated. In rev-vdW-DF2 it grew the metal in 13 of 15 that did (7 if every adsorbate crowds every other, and 4 in RPBE), though two of those were only a Cu precursor's own decomposition. The count stayed at 13 until more of nitrogen's steps were added, which made it 14, but that came after these results had been seen, so the gain is no test. It grew the metal in just 2 of 12 more that had been set aside as poorer tests. It grew a conducting nitride in 2 of 10 that did, and only from 450 °C. Of 28 that gave an oxide, another nitride or nothing, it wrongly grew the conductor in 11 (4 with that crowding), and nothing in 14. With O₂ or O₃ as the only co-reactant, all 12 processes of Co, Cu, Ni and W really gave oxides, but it gave the metal in 7. It was off by a mean 122 K (23% of the absolute temperature; +89 K with its sign) in 11 lowest reported temperatures of growth, most of all on the nitrides, against 79 K for guessing their median. In 11 temperatures of decomposition, many only bounds and none on Cu or Ni, it was off by 264 K (51%; +264 K), or 135 K (26%; +84 K) with graphite, against 66 K. Those figures count as 650 °C the 2 that didn't grow below that, and the 7 that didn't decompose (1 with graphite).", "Against the tabulated enthalpies of 26 whole reactions of 12 precursors (halides, carbonyls and RuO₄), for each molecule of precursor, the mean absolute error was 1.57 eV (47% of the mean size) in rev-vdW-DF2, 1.59 (47%) in r²SCAN+rVV10, 1.94 (57%) in optB88-vdW and 1.76 (52%) in RPBE. Every one was too far uphill in every method, so the methods' spread doesn't show this error. VASP repeated three of them in all but RPBE, and was a further 0.05 to 0.36 eV uphill (2% to 13% of the error). In rev-vdW-DF2, 93 differences between them of over 0.3 eV (5.1 on average) were 15% off, and 95% had the right sign. So rev-vdW-DF2 missed our pass mark (0.5 eV and 15%). For 3 that burn two precursors' ligands, the mean absolute error was 5.53 eV (8.9% of the mean size) in rev-vdW-DF2, 4.46 (7.1%) in r²SCAN+rVV10, 5.67 (9.1%) in optB88-vdW and 4.88 (7.8%) in RPBE. So rev-vdW-DF2 missed our pass mark (the same).", "Against 15 barriers of small molecules on Ru, Rh, Ir and NiAl, derived from measurements (three are those of functionals that match molecular beams, one of them RPBE), the mean absolute error was 0.41 eV (46% of the mean size) in rev-vdW-DF2, 0.50 (55%) in r²SCAN+rVV10, 0.35 (39%) in optB88-vdW and 0.16 (18%) in RPBE. On average rev-vdW-DF2 put the 7 from the gas 0.56 eV (77%) too low, the 5 splittings on the surface 0.29 eV (31%) too low and the 3 recombinations 0.28 eV (22%) too high. In rev-vdW-DF2, 29 differences between them of over 0.2 eV (0.87 on average) were 58% off, and 86% had the right sign. So rev-vdW-DF2 missed our pass mark (0.2 eV and 25%, with differences under 50% off and 85% right in sign). RPBE met it. Trends between faces are barely tested. No measured case had a halogen, a precursor or a large ligand, or was on Mo or a silicide.", "Against 9 binding energies of H, O and small molecules on Ru, Rh and Ir, derived from measurements, the mean absolute error was 0.33 eV (29% of the mean size) in rev-vdW-DF2, 0.49 (43%) in r²SCAN+rVV10, 0.33 (29%) in optB88-vdW and 0.29 (25%) in RPBE. In rev-vdW-DF2, all of them were too strong. RPBE's error is mostly that of NH₃ and two alkanes, which it binds too weakly or not at all. In rev-vdW-DF2, 7 differences between them of over 0.2 eV (0.61 on average) were 25% off, and 100% had the right sign. So rev-vdW-DF2 missed our pass mark (0.2 eV and 25%, with differences under 50% off and 85% right in sign). Trends between faces are barely tested. No measured case had a halogen, a precursor or a large ligand, or was on Mo or a compound."], "this_network": {"fragments": 87, "steps": {"with a saddle": 111, "with an estimated top": 5, "dropped, since a fragment of theirs falls apart by itself": 1, "left out for want of a value": 1}, "layers": 12, "left_out": ["C2H5* → CH3* + CH2*"]}, "how_steps_are_given": "Each functional's list is the reaction energy and the barrier (electronic, in eV), and log10 of the rate constant per second at 200, 300 and 400 °C. All are for the bare face, and count from reactants that lie apart, so crowding changes them. A rate is the constant times each reactant's coverage, and a landing's is for one site at its dose's pressure. The bonds and the prefactor are rev-vdW-DF2's, and the prefactor goes with the electronic barrier at 300 °C. The lists of fastest steps rank only scissions, chosen transfers and desorption, and not additions or most other reverse steps, which may be faster.", "cycle": {"simulation": "rev-vdW-DF2's at 325 °C", "outcome": "self-limited growth", "its last cycle's balance for each Ir atom, to two figures, without traces but with side reactions, which an endless supply of gas can make huge": "Ir(EtCp)(chd)(g) + 21 H2O(g) → Ir(s) + 0.43 C6H6(g) + 10 CO2(g) + 28 H2(g)", "route": "One closed route along that cycle's net flows, for one unit of Ir. Others run beside it, so its net reaction needn't be the balance.", "net": {"reaction": "Ir(EtCp)(chd)(g) + 26 H2O(g) → Ir(s) + 13 CO2(g) + 69/2 H2(g)", "electronic energy, and free energy at 200, 300 and 400 °C with each gas at 1 bar, in eV": {"rev-vdW-DF2": [11.59, -5.03, -7.22, -9.5], "r²SCAN+rVV10": [14.32, -2.29, -4.48, -6.77], "optB88-vdW": [10.14, -6.47, -8.66, -10.95], "RPBE": [10.37, -6.24, -8.43, -10.72]}, "agreement": "The functionals agree on the sign at 300 °C, where they differ by up to 4.18 eV, or 58% of its mean size.", "by_other_methods": {"about": "Enthalpy at 298 K, partly from measurement. The gases and the solid's free atoms are in each method, in Gaussians, with rev-vdW-DF2's vibrations. The atoms condense by their elements' measured enthalpies of sublimation (CRC Handbook, 2000), and a compound forms from its elements in rev-vdW-DF2. It has no spin–orbit coupling, whose lowering of a heavy atom would put deposition further downhill. No rate or simulation uses it. Against the tabulated enthalpies of 12 reductions of gaseous halides and oxides by H₂, the mean absolute error was 0.46 eV (20% of the mean size) in ωB97M-V, 0.55 (23%) in ωB97M(2) and 0.35 (15%) in CCSD(T). So ωB97M-V missed our pass mark (0.5 eV and 15%). On the 26 reactions by which the slabs' methods were checked, the mean absolute error was 0.72 eV (21% of the mean size) in ωB97M-V, 0.85 (25%) in ωB97M(2) and 0.32 (9.4%) in CCSD(T). On the 3 that burn ligands, the mean absolute error was 1.68 eV (2.7% of the mean size) in ωB97M-V, 1.68 (2.7%) in ωB97M(2) and 0.32 (2.1%) in CCSD(T) (on the 1 that gave a value). No scored case had Rh or Ir.", "enthalpy_at_25_°C_eV": {"CCSD(T)": 11.09, "ωB97M-V": 10.92, "ωB97M(2)": 10.73}}}, "doses": [{"dose": "Ir(EtCp)(chd)", "sum": "Ir(EtCp)(chd)(g) → Ir(s) + 3/2 CCCHCHCC* + CCHCHC* + 6 H2(g)", "steps": [{"step": "Ir(EtCp)(chd)(g) → Ir(EtCp)(chd)*", "rev-vdW-DF2": [-1.62, 0.0, 3.6, 3.6, 3.5], "r²SCAN+rVV10": [-1.98, 0.0, 3.6, 3.6, 3.5], "optB88-vdW": [-1.7, 0.0, 3.6, 3.6, 3.5], "RPBE": [0.07, 0.07, -2.3, -2.0, -1.8]}, {"step": "Ir(EtCp)(chd)* → Ir(chd)* + (EtCp)*", "note": "Its top isn't a converged saddle, but is held where a learned potential's was.", "rev-vdW-DF2": [-4.15, 11.4, 11.6, 11.7], "r²SCAN+rVV10": [-4.49, 0.1, 12.1, 12.1, 12.2], "optB88-vdW": [-4.03, 0.26, 10.4, 10.7, 11.0], "RPBE": [-3.46, 8.0, 8.7, 9.3], "log10_prefactor": 13.0}, {"step": "Ir(chd)* → Ir(cyclo[CH2CHCHCHCHCH])* + H*", "rev-vdW-DF2": [-0.42, 0.44, 8.8, 9.3, 9.6], "r²SCAN+rVV10": [-0.53, 0.36, 9.7, 10.0, 10.2], "optB88-vdW": [-0.35, 0.57, 7.5, 8.2, 8.7], "RPBE": [-0.26, 1.09, 1.8, 3.5, 4.7], "bonds_at_the_saddle": "C–H 1.59 Å", "log10_prefactor": 13.1}, {"step": "(EtCp)* → cyclo[C(CH2CH2)CHCHCHCH]* + H*", "rev-vdW-DF2": [-0.48, 0.44, 8.6, 9.1, 9.6], "r²SCAN+rVV10": [-0.63, 0.37, 9.4, 9.8, 10.1], "optB88-vdW": [-0.4, 0.55, 7.5, 8.2, 8.8], "RPBE": [-0.1, 0.78, 5.0, 6.2, 7.0], "bonds_at_the_saddle": "C–H 1.44 Å", "log10_prefactor": 13.0}, {"step": "cyclo[C(CH2CH2)CHCHCHCH]* → cyclo[C(CH2CH)CHCHCHCH]* + H*", "rev-vdW-DF2": [-0.5, 0.14, 12.5, 12.6, 12.6], "r²SCAN+rVV10": [-0.61, 0.08, 13.0, 13.1, 13.0], "optB88-vdW": [-0.41, 0.22, 11.6, 11.8, 12.0], "RPBE": [-0.41, 0.21, 11.7, 11.9, 12.1], "bonds_at_the_saddle": "C–H 1.50 Å", "log10_prefactor": 13.8}, {"step": "Ir(cyclo[CH2CHCHCHCHCH])* → Ir* + cyclo[CH2CHCHCHCHCH]*", "rev-vdW-DF2": [-0.63, 5.5, 6.6, 7.4], "r²SCAN+rVV10": [-0.69, 0.57, 6.7, 7.5, 8.2], "optB88-vdW": [-0.6, 0.75, 4.7, 5.9, 6.8], "RPBE": [0.01, 1.45, -2.8, -0.2, 1.5], "bonds_at_the_saddle": "Ir–C 3.10 Å", "log10_prefactor": 12.5}, {"step": "cyclo[C(CH2CH)CHCHCHCH]* → cyclo[C(CH2C)CHCHCHCH]* + H*", "rev-vdW-DF2": [-0.14, 7.3, 8.3, 9.1], "r²SCAN+rVV10": [-0.25, 0.63, 7.6, 8.6, 9.3], "optB88-vdW": [-0.1, 0.72, 6.7, 7.8, 8.7], "RPBE": [-0.1, 0.71, 6.8, 7.9, 8.7], "bonds_at_the_saddle": "C–H 1.41 Å", "log10_prefactor": 14.1}, {"step": "cyclo[C(CH2C)CHCHCHCH]* → CHCHCHCHCCH2C*", "rev-vdW-DF2": [0.38, 1.09, 1.7, 3.7, 5.1], "r²SCAN+rVV10": [0.2, 1.07, 1.9, 3.9, 5.2], "optB88-vdW": [1.14, 1.2, 3.2, 4.7], "RPBE": [0.51, 1.13, 1.3, 3.3, 4.7], "bonds_at_the_saddle": "C–C 1.97 Å", "log10_prefactor": 13.3}, {"step": "cyclo[CH2CHCHCHCHCH]* → C6H6* + H*", "rev-vdW-DF2": [7.9, 8.9, 9.6], "r²SCAN+rVV10": [-0.79, 0.56, 8.3, 9.2, 9.8], "optB88-vdW": [-0.61, 7.1, 8.2, 9.0], "RPBE": [-0.57, 0.66, 7.2, 8.3, 9.0], "bonds_at_the_saddle": "C–H 1.33 Å", "log10_prefactor": 14.1}, {"step": "CHCHCHCHCCH2C* → CHCCHCHCCH2C* + H*", "rev-vdW-DF2": [0.13, 11.7, 11.9, 12.1], "r²SCAN+rVV10": [-0.7, 11.3, 11.6, 11.7], "optB88-vdW": [-0.69, 0.12, 11.7, 11.9, 12.1], "RPBE": [-0.7, 0.09, 12.1, 12.2, 12.3], "bonds_at_the_saddle": "C–H 1.35 Å", "log10_prefactor": 13.0}, {"step": "C6H6* → cyclo[CCHCHCHCHCH]* + H*", "rev-vdW-DF2": [0.66, 1.35, -0.1, 2.1, 3.7], "r²SCAN+rVV10": [0.6, 1.35, -0.2, 2.1, 3.7], "optB88-vdW": [0.72, 1.43, -1.0, 1.4, 3.1], "RPBE": [0.72, 1.41, -0.8, 1.6, 3.3], "bonds_at_the_saddle": "C–H 1.55 Å", "log10_prefactor": 14.0}, {"step": "CHCCHCHCCH2C* → CCH2CCHCHCC* + H*", "rev-vdW-DF2": [0.28, 0.98, 4.0, 5.6, 6.8], "r²SCAN+rVV10": [0.19, 0.97, 4.2, 5.8, 6.9], "optB88-vdW": [0.33, 1.04, 3.4, 5.1, 6.4], "RPBE": [0.34, 1.04, 3.4, 5.1, 6.4], "bonds_at_the_saddle": "C–H 1.52 Å", "log10_prefactor": 14.3}, {"step": "cyclo[CCHCHCHCHCH]* → cyclo[CCCHCHCHCH]* + H*", "rev-vdW-DF2": [-0.3, 0.37, 10.4, 10.9, 11.3], "r²SCAN+rVV10": [-0.36, 0.36, 10.4, 11.0, 11.3], "optB88-vdW": [-0.32, 0.37, 10.4, 10.9, 11.3], "RPBE": [-0.43, 0.25, 11.6, 12.0, 12.2], "bonds_at_the_saddle": "C–H 1.44 Å", "log10_prefactor": 14.2}, {"step": "CCH2CCHCHCC* → CCHCHCC* + CH2C*", "rev-vdW-DF2": [0.28, 1.17, 2.2, 4.2, 5.7], "r²SCAN+rVV10": [0.21, 1.24, 1.4, 3.6, 5.2], "optB88-vdW": [0.33, 1.11, 2.7, 4.7, 6.1], "RPBE": [0.22, 1.1, 2.9, 4.9, 6.2], "bonds_at_the_saddle": "C–C 2.54 Å", "log10_prefactor": 14.5}, {"step": "cyclo[CCCHCHCHCH]* → CCHCHCHCHC*", "rev-vdW-DF2": [0.3, 1.7, -4.3, -1.2, 0.9], "r²SCAN+rVV10": [0.23, 1.63, -3.5, -0.6, 1.4], "optB88-vdW": [0.55, 1.75, -4.8, -1.7, 0.5], "RPBE": [0.51, 1.83, -5.7, -2.4, -0.1], "bonds_at_the_saddle": "C–C 2.22 Å", "log10_prefactor": 13.7}, {"step": "CCHCHCHCHC* → CCHCHCHCC* + H*", "rev-vdW-DF2": [-0.34, 8.8, 9.6, 10.1], "r²SCAN+rVV10": [-0.48, 0.42, 9.6, 10.2, 10.6], "optB88-vdW": [-0.32, 0.52, 8.5, 9.3, 9.9], "RPBE": [-0.28, 0.54, 8.2, 9.1, 9.7], "bonds_at_the_saddle": "C–H 1.41 Å", "log10_prefactor": 13.9}, {"step": "CCHCHCHCC* → CCCHCHCC* + H*", "rev-vdW-DF2": [-0.34, 8.9, 9.7, 10.2], "r²SCAN+rVV10": [-0.48, 0.42, 9.7, 10.3, 10.7], "optB88-vdW": [-0.32, 0.53, 8.5, 9.3, 9.9], "RPBE": [-0.27, 0.56, 8.2, 9.0, 9.7], "bonds_at_the_saddle": "C–H 1.41 Å", "log10_prefactor": 14.0}, {"step": "CCHCHCC* → CCHCHC* + C*", "times": "1/2", "rev-vdW-DF2": [-0.43, 1.38, -0.4, 2.0, 3.8], "r²SCAN+rVV10": [-0.5, 1.5, -1.7, 1.0, 2.9], "optB88-vdW": [-0.3, 1.49, -1.6, 1.1, 3.0], "RPBE": [-0.45, 1.35, -0.1, 2.3, 4.0], "bonds_at_the_saddle": "C–C 1.87 Å", "log10_prefactor": 14.2}, {"step": "CCHCHCC* + C* → CCCHCHCC*", "times": "1/2", "rev-vdW-DF2": [0.0, 1.39, -1.9, 0.7, 2.5], "r²SCAN+rVV10": [0.08, 1.5, -3.1, -0.3, 1.7], "optB88-vdW": [0.0, 1.34, -1.3, 1.2, 2.9], "RPBE": [0.02, 1.42, -2.1, 0.5, 2.3], "bonds_at_the_saddle": "C–C 2.22 Å", "log10_prefactor": 12.9}, {"step": "CH2C* → CHC* + H*", "rev-vdW-DF2": [-0.34, 0.41, 9.7, 10.2, 10.6], "r²SCAN+rVV10": [-0.43, 0.37, 10.1, 10.6, 10.9], "optB88-vdW": [-0.3, 0.44, 9.3, 9.9, 10.4], "RPBE": [-0.23, 0.5, 8.7, 9.5, 10.0], "bonds_at_the_saddle": "C–H 1.44 Å", "log10_prefactor": 13.8}, {"step": "2 CHC* → CCHCHC*", "times": "1/2", "rev-vdW-DF2": [0.29, 1.6, -4.2, -1.2, 0.9], "r²SCAN+rVV10": [0.35, 1.71, -5.4, -2.2, 0.0], "optB88-vdW": [0.3, 1.59, -4.2, -1.2, 0.9], "RPBE": [0.27, 1.64, -4.6, -1.6, 0.6], "bonds_at_the_saddle": "C–C 2.00 Å", "log10_prefactor": 12.8}, {"step": "2 H* → H2*, with no saddle by assumption", "times": "6", "note": "Many starts of H2* fell apart as they relaxed on the learned potential PET-MAD, so the simulation lets it split and rejoin with no saddle, beside any path that has one. DFT didn't test that.", "reaction_energy_eV": {"rev-vdW-DF2": 1.24, "r²SCAN+rVV10": 1.51, "optB88-vdW": 1.13, "RPBE": 1.04}}, {"step": "H2* → H2(g)", "times": "6", "rev-vdW-DF2": [0.05, 0.05, 11.7, 11.6, 11.6], "r²SCAN+rVV10": [0.07, 0.07, 11.5, 11.5, 11.4], "optB88-vdW": [0.06, 0.06, 11.5, 11.5, 11.5], "RPBE": [-0.03, 0.0, 12.6, 12.3, 12.2], "log10_prefactor": 12.1}, {"step": "Ir* → Ir(s)", "reaction_energy_eV": {"rev-vdW-DF2": -0.85, "r²SCAN+rVV10": -0.91, "optB88-vdW": -0.74, "RPBE": -0.7}}]}, {"dose": "H2O", "sum": "3/2 CCCHCHCC* + CCHCHC* + 26 H2O(g) → 13 CO2(g) + 57/2 H2(g)", "steps": [{"step": "CCCHCHCC* → CCHCHCC* + C*", "times": "3/2", "rev-vdW-DF2": [0.0, 1.39, -1.4, 1.2, 2.9], "r²SCAN+rVV10": [-0.08, 1.42, -1.7, 0.9, 2.8], "optB88-vdW": [0.0, 1.33, -0.7, 1.7, 3.4], "RPBE": [-0.02, 1.39, -1.4, 1.1, 2.9], "bonds_at_the_saddle": "C–C 2.22 Å", "log10_prefactor": 13.4}, {"step": "CCHCHCC* → CCHCHC* + C*", "times": "3/2", "values": "as above"}, {"step": "CCHCHC* → 2 CHC*", "times": "5/2", "rev-vdW-DF2": [-0.29, 1.3, 0.1, 2.4, 4.0], "r²SCAN+rVV10": [-0.35, 1.35, -0.5, 1.9, 3.6], "optB88-vdW": [-0.3, 1.29, 0.2, 2.5, 4.1], "RPBE": [-0.27, 1.37, -0.6, 1.8, 3.5], "bonds_at_the_saddle": "C–C 2.00 Å", "log10_prefactor": 13.9}, {"step": "H2O(g) → H2O*", "times": "26", "rev-vdW-DF2": [-0.56, 0.0, 5.3, 5.2, 5.2], "r²SCAN+rVV10": [-0.72, 0.0, 5.3, 5.2, 5.2], "optB88-vdW": [-0.56, 0.0, 5.3, 5.2, 5.2], "RPBE": [-0.14, 0.0, 4.3, 4.3, 4.3]}, {"step": "CHC* → CH* + C*", "times": "5", "rev-vdW-DF2": [-0.58, 1.35, -0.8, 1.6, 3.3], "r²SCAN+rVV10": [-0.71, 1.35, -0.9, 1.6, 3.3], "optB88-vdW": [-0.47, 1.4, -1.4, 1.1, 2.9], "RPBE": [-0.56, 1.35, -0.8, 1.6, 3.3], "bonds_at_the_saddle": "C–C 1.95 Å", "log10_prefactor": 13.5}, {"step": "CO2* → CO2(g)", "times": "13", "rev-vdW-DF2": [0.3, 0.3, 13.0, 13.1, 13.1], "r²SCAN+rVV10": [10.5, 11.6, 12.3], "optB88-vdW": [0.24, 0.24, 13.0, 13.1, 13.1], "RPBE": [-0.64, 0.0, 13.0, 13.1, 13.1], "log10_prefactor": 15.7}, {"step": "HCO* → CO* + H*", "times": "13", "rev-vdW-DF2": [-0.87, 0.71, 7.1, 8.4, 9.3], "r²SCAN+rVV10": [-0.95, 0.84, 5.7, 7.2, 8.3], "optB88-vdW": [-0.91, 0.65, 7.7, 8.9, 9.7], "RPBE": [-1.19, 0.41, 10.3, 11.0, 11.5], "bonds_at_the_saddle": "C–H 1.17 Å", "log10_prefactor": 14.6}, {"step": "C* + H* → CH*", "times": "8", "rev-vdW-DF2": [-0.09, 0.95, 3.2, 4.9, 6.2], "r²SCAN+rVV10": [-0.01, 1.04, 2.1, 4.1, 5.5], "optB88-vdW": [-0.13, 0.96, 3.1, 4.9, 6.1], "RPBE": [-0.14, 0.94, 3.3, 5.0, 6.2], "bonds_at_the_saddle": "C–H 1.46 Å", "log10_prefactor": 13.3}, {"step": "2 H* → H2*, with no saddle by assumption", "times": "57/2", "values": "as above"}, {"step": "H2* → H2(g)", "times": "57/2", "values": "as above"}, {"step": "CO* + O* → CO2*", "times": "13", "rev-vdW-DF2": [0.86, 0.95, 2.3, 4.0, 5.2], "r²SCAN+rVV10": [0.84, 1.04, 1.4, 3.3, 4.6], "optB88-vdW": [0.95, 1.0, 1.4, 3.2, 4.5], "RPBE": [1.14, 1.14, -0.6, 1.6, 3.1], "bonds_at_the_saddle": "C–O 1.71 Å", "log10_prefactor": 12.4}, {"step": "H2O* + O* → 2 OH*", "times": "26", "rev-vdW-DF2": [-0.47, 0.0, 13.0, 13.1, 13.1], "r²SCAN+rVV10": [0.0, 13.0, 13.1, 13.1], "optB88-vdW": [-0.47, 0.0, 13.0, 13.1, 13.0], "RPBE": [-0.35, 0.0, 12.8, 12.4, 12.2], "bonds_at_the_saddle": "O–H 1.22 Å, H–O 1.22 Å", "log10_prefactor": 13.1}, {"step": "OH* → H* + O*", "times": "52", "rev-vdW-DF2": [0.02, 0.84, 6.2, 7.4, 8.3], "r²SCAN+rVV10": [0.02, 0.94, 5.1, 6.5, 7.5], "optB88-vdW": [0.04, 0.9, 5.6, 6.9, 7.9], "RPBE": [0.07, 0.91, 5.4, 6.8, 7.7], "bonds_at_the_saddle": "O–H 1.40 Å", "log10_prefactor": 14.8}, {"step": "CH* + O* → HCO*", "times": "13", "rev-vdW-DF2": [0.26, 0.91, 2.9, 4.6, 5.8], "r²SCAN+rVV10": [0.32, 1.0, 1.9, 3.8, 5.1], "optB88-vdW": [0.23, 0.84, 3.7, 5.2, 6.3], "RPBE": [0.28, 0.93, 2.7, 4.4, 5.7], "bonds_at_the_saddle": "C–O 1.99 Å", "log10_prefactor": 12.6}]}]}, "competing_reactions": {"fastest_steps_of_each_reactant_and_ligand": {"Ir(EtCp)(chd)*": [{"step": "Ir(EtCp)(chd)* → Ir(chd)* + (EtCp)*", "values": "as above"}, {"step": "Ir(EtCp)(chd)* + H* → Ir(chd)* + EtCpH*", "note": "Its top isn't a converged saddle, but is held where a learned potential's was.", "rev-vdW-DF2": [-3.43, 0.13, 11.3, 11.4, 11.4], "r²SCAN+rVV10": [-3.65, 0.02, 12.4, 12.3, 12.2], "optB88-vdW": [-3.37, 0.25, 10.0, 10.3, 10.5], "RPBE": [-2.7, 0.52, 7.2, 7.9, 8.5], "log10_prefactor": 12.5}, {"step": "Ir(EtCp)(chd)* → Ir(cyclo[C(CH2CH2)CHCHCHCH])(chd)* + H*", "rev-vdW-DF2": [-4.17, 7.8, 8.5, 9.1], "r²SCAN+rVV10": [-4.68, 0.47, 9.0, 9.6, 10.0], "optB88-vdW": [-3.91, 0.8, 5.5, 6.7, 7.5], "RPBE": [-2.42, 1.13, 2.0, 3.8, 5.0], "bonds_at_the_saddle": "C–H 1.42 Å", "log10_prefactor": 13.7}, {"step": "Ir(EtCp)(chd)* → Ir(EtCp)(chd)(g)", "rev-vdW-DF2": [1.62, 1.62, 0.9, 3.8, 5.8], "r²SCAN+rVV10": [1.98, 1.98, -2.9, 0.7, 3.2], "optB88-vdW": [1.7, 1.7, 0.1, 3.1, 5.2], "RPBE": [-0.07, 0.0, 13.0, 13.1, 13.1], "log10_prefactor": 18.1}], "H2O*": [{"step": "H2O* + O* → 2 OH*", "values": "as above"}, {"step": "H2O* → H2O(g)", "rev-vdW-DF2": [0.56, 0.56, 9.5, 10.3, 10.9], "r²SCAN+rVV10": [0.72, 0.72, 7.8, 9.0, 9.7], "optB88-vdW": [0.56, 0.56, 9.5, 10.3, 10.9], "RPBE": [0.14, 0.14, 13.0, 13.1, 13.1], "log10_prefactor": 15.3}, {"step": "H2O* → OH* + H*", "rev-vdW-DF2": [-0.44, 0.7, 6.1, 7.1, 7.8], "r²SCAN+rVV10": [-0.57, 0.77, 5.3, 6.5, 7.2], "optB88-vdW": [-0.43, 0.71, 5.9, 7.0, 7.7], "RPBE": [-0.27, 0.77, 5.3, 6.4, 7.2], "bonds_at_the_saddle": "O–H 1.46 Å", "log10_prefactor": 13.2}], "(EtCp)*": [{"step": "(EtCp)* → cyclo[C(CH2CH2)CHCHCHCH]* + H*", "values": "as above"}], "chd*": [{"step": "chd* → cyclo[CH2CHCHCHCHCH]* + H*", "rev-vdW-DF2": [-0.93, 0.12, 12.5, 12.6, 12.6], "r²SCAN+rVV10": [-1.1, 0.04, 13.0, 13.1, 13.1], "optB88-vdW": [-0.86, 0.19, 11.8, 12.0, 12.1], "RPBE": [-0.76, 0.24, 11.3, 11.6, 11.8], "bonds_at_the_saddle": "C–H 1.39 Å", "log10_prefactor": 13.7}, {"step": "chd* → chd(g)", "rev-vdW-DF2": [2.98, 2.98, -13.1, -7.6, -3.8], "r²SCAN+rVV10": [3.4, 3.4, -17.4, -11.2, -6.8], "optB88-vdW": [2.84, 2.84, -11.6, -6.3, -2.7], "RPBE": [1.36, 1.36, 4.2, 6.7, 8.4], "log10_prefactor": 18.7}]}, "the_precursor_alone": {"about": "One dose and purge of the precursor on the clean face at 400 °C, in rev-vdW-DF2's simulation.", "gases_given_off_less_taken_up_per_nm2": {"H2(g)": 7.9, "Ir(EtCp)(chd)(g)": -1.4, "C6H6(g)": 0.34}, "left_on_each_nm2": {"CCCHCHCC*": 2.2, "CHCCHCHC*": 0.52, "C*": 0.23, "CCHCHC*": 0.057}, "one_of_its_routes": "Ir(EtCp)(chd)(g) → Ir(s) + C6H6(g) + 1/3 CCCHCHCC* + CHCCHCHC* + 11/3 H2(g)", "steps": [{"step": "Ir(EtCp)(chd)(g) → Ir(EtCp)(chd)*", "values": "as above"}, {"step": "Ir(EtCp)(chd)* → Ir(chd)* + (EtCp)*", "values": "as above"}, {"step": "Ir(chd)* → Ir(cyclo[CH2CHCHCHCHCH])* + H*", "values": "as above"}, {"step": "(EtCp)* → cyclo[C(CH2CH2)CHCHCHCH]* + H*", "values": "as above"}, {"step": "cyclo[C(CH2CH2)CHCHCHCH]* → cyclo[C(CH2CH)CHCHCHCH]* + H*", "values": "as above"}, {"step": "Ir(cyclo[CH2CHCHCHCHCH])* → Ir* + cyclo[CH2CHCHCHCHCH]*", "values": "as above"}, {"step": "cyclo[C(CH2CH)CHCHCHCH]* → cyclo[C(CH2C)CHCHCHCH]* + H*", "values": "as above"}, {"step": "cyclo[C(CH2C)CHCHCHCH]* → CHCHCHCHCCH2C*", "values": "as above"}, {"step": "cyclo[CH2CHCHCHCHCH]* → C6H6* + H*", "values": "as above"}, {"step": "CHCHCHCHCCH2C* → CHCCHCHCCH2C* + H*", "values": "as above"}, {"step": "CHCCHCHCCH2C* → CHCCHCHC* + CH2C*", "rev-vdW-DF2": [0.19, 1.16, 2.2, 4.3, 5.7], "r²SCAN+rVV10": [0.15, 1.24, 1.4, 3.6, 5.2], "optB88-vdW": [0.26, 1.11, 2.8, 4.7, 6.1], "RPBE": [0.14, 1.1, 2.9, 4.8, 6.2], "bonds_at_the_saddle": "C–C 2.50 Å", "log10_prefactor": 14.5}, {"step": "C6H6* → C6H6(g)", "rev-vdW-DF2": [3.11, 3.11, -15.5, -9.8, -5.8], "r²SCAN+rVV10": [3.58, 3.58, -20.5, -13.9, -9.3], "optB88-vdW": [2.9, 2.9, -13.3, -8.0, -4.3], "RPBE": [1.42, 1.42, 2.5, 5.0, 6.8], "log10_prefactor": 17.5}, {"step": "CH2C* → CHC* + H*", "values": "as above"}, {"step": "CHC* → CH* + C*", "times": "1/3", "values": "as above"}, {"step": "2 CHC* → CCHCHC*", "times": "1/3", "values": "as above"}, {"step": "CH* → C* + H*", "times": "1/3", "rev-vdW-DF2": [0.09, 1.03, 3.5, 5.2, 6.5], "r²SCAN+rVV10": [0.01, 1.06, 3.3, 5.0, 6.3], "optB88-vdW": [0.13, 1.09, 2.9, 4.8, 6.1], "RPBE": [0.14, 1.08, 3.0, 4.8, 6.1], "bonds_at_the_saddle": "C–H 1.46 Å", "log10_prefactor": 14.3}, {"step": "CCHCHC* + C* → CCHCHCC*", "times": "1/3", "rev-vdW-DF2": [0.43, 1.81, -6.1, -2.7, -0.4], "r²SCAN+rVV10": [0.5, 2.0, -8.0, -4.4, -1.7], "optB88-vdW": [0.3, 1.79, -5.9, -2.6, -0.2], "RPBE": [0.45, 1.8, -5.9, -2.6, -0.3], "bonds_at_the_saddle": "C–C 1.87 Å", "log10_prefactor": 13.2}, {"step": "CCHCHCC* + C* → CCCHCHCC*", "times": "1/3", "values": "as above"}, {"step": "2 H* → H2*, with no saddle by assumption", "times": "11/3", "values": "as above"}, {"step": "H2* → H2(g)", "times": "11/3", "values": "as above"}, {"step": "Ir* → Ir(s)", "values": "as above"}]}, "by_thermodynamics": {"about": "Each reactant's most favourable overall reaction by itself or with the film, whatever its rate, among the calculated solids and this network's gases, by rev-vdW-DF2's free energy at 300 °C.", "Ir(EtCp)(chd)": {"reaction": "Ir(EtCp)(chd)(g) → Ir(s) + 35/4 C(s) + 17/4 CH4(g)", "electronic energy, and free energy at 200, 300 and 400 °C with each gas at 1 bar, in eV": {"rev-vdW-DF2": [-5.58, -7.75, -8.15, -8.54], "r²SCAN+rVV10": [-5.75, -7.93, -8.33, -8.71], "optB88-vdW": [-5.77, -7.94, -8.34, -8.73], "RPBE": [-4.66, -6.84, -7.24, -7.62]}, "agreement": "The functionals agree on the sign at 300 °C, where they differ by up to 1.10 eV, or 14% of its mean size."}, "H2O": "none"}, "decomposition_in_the_gas": {"method": "Single points in Gaussian bases in our DFT code, on PBE0-D3(BJ) structures, for the single steps that a search with the learned potential OrbMol-v2 found likeliest. Saddles have transition-state theory's rates, and bonds that break without one a ceiling, from rejoining at every collision. The rates are for 10 Pa of the vapour in 100 Pa of N2, and are forward ones alone, so less is lost where the products rejoin. Surfaces, chains and routes of several steps aren't counted, and can be far faster. Against 5 measured rates of silanes' and aluminium alkyls' eliminations at high pressure, the rates were off by a mean factor of 18.1 in ωB97M-V, 19.8 in PBE0-D3(BJ) and 86.0 in r²SCAN-D4. As free-energy barriers, in ωB97M-V, 8 differences between them of over 0.2 eV (0.68 on average) were 29% off, and 100% had the right sign. So ωB97M-V missed our pass mark (tenfold, with differences under 50% off and 85% right in sign). No transition metal's rate was checked, nor the slowing at low pressure. These rates aren't in the simulation.", "Ir(EtCp)(chd)": {"fastest_at_400_°C": "Ir(EtCp)(chd) → Ir(cyclo[C(CH2)CHCHCHCH])(chd) + CH3", "doubts": ["A cyclic diene can pass its hydrogens to the metal and on to another ligand, or lose them as H2, in several steps, which the total lacks."], "log10 of a ceiling on the calculated channels' forward rate per second at 200, 300 and 400 °C": {"ωB97M-V": [-18.8, -12.1, -7.4], "PBE0-D3(BJ)": [-17.1, -10.7, -6.2], "r²SCAN-D4": [-13.6, -7.8, -3.8], "ωB97M(2)": [-19.1, -12.3, -7.6], "CCSD(T)": [-18.1, -11.6, -7.0]}}, "H2O": {"fastest_at_400_°C": "H2O → OH + H", "log10 of a ceiling on the calculated channels' forward rate per second at 200, 300 and 400 °C": {"ωB97M-V": [-45.4, -36.0, -29.4], "PBE0-D3(BJ)": [-44.1, -35.0, -28.5], "r²SCAN-D4": [-44.1, -34.9, -28.5], "ωB97M(2)": [-45.7, -36.3, -29.6], "CCSD(T)": [-45.7, -36.3, -29.6]}}}}, "simulated_growth": {"about": "Simulated every 25 °C. Growth is the metal's atoms a nm² in the last cycle, and counts from 0.15. It's unlimited, as in chemical vapour deposition, if it's over 30 or if a dose of the precursor by itself still deposits over a quarter as much after 200 to 1,900 s of it, on the shared steps, which lack any traps or routes that this cycle's add. That deposit may then still be changing, by tenfold or more. What one reactant deposits otherwise is named at about that share, and etching is a net loss of the metal. Such rates assume an endless supply of gas. Self-limited growth needn't be saturated, since the cycle may clear the residues that stop a reactant by itself. A window is where growth is self-limited, the metal's share of the deposit is within 9 at.% of the film's, the precursor doesn't go on depositing with its residues, and no foreign solid is named. One is named only if it's favoured at the end of every dose (in unlimited growth, of the precursor's), among the elements and the incomplete set of compounds, nearly all binary, that were calculated. The face also has to hold over one atom a nm² of each of its foreign elements, even if only in whole ligands, so a solid may be favoured within a window too. Of several, the one that gains most for each of its atoms is named, though another may be more stable. Where the cycles swing, and no solid passes that test in all of them, one that passes it in over half of them is named. All four functionals put every checked deposition from a halide, a carbonyl or RuO4 too far uphill, by about half of its enthalpy's mean size, so a lack of growth, or etching, may be false even where they agree.", "doubt": "The precursor's carbon has no sink in the model's main runs, so any that stays shuts the face, and limits the growth by assumption. A lack of deposition by the precursor alone, or a window's upper end, is therefore no sign that it's stable. In the other limit, if its carbon can also become graphite with no barrier, which may be too easy, the precursor alone first goes on depositing at 300 °C in rev-vdW-DF2. Only bare C atoms and chains become graphite, so any other fragments can jam the face, and delay that by over 100 K. At 300 °C in r²SCAN+rVV10 the cycles don't settle, but swing, and their mean is given. Such swings need the model's uniform layer, and may not be real. Whether rev-vdW-DF2 has a window rests on which adsorbates are assumed to crowd each other.", "rev-vdW-DF2": {"outcomes": {"50 to 75 °C": "no growth of Ir", "100 to 225 °C": "no growth of Ir, with solid C favoured", "250 to 650 °C": "self-limited growth"}, "°C": [100, 150, 200, 250, 300, 350, 400], "Ir in a cycle": [0, 0, 0, 0.45, 1.5, 1.6, 1.4], "Ir from the precursor alone, with no sink for its carbon": [0, 0, 0, 0, 0, 0, 0], "Ir from the precursor alone, if its residues can form solids, and its carbon graphite, with no barrier": [0, 0, 0, 0, 0.44, 5.4, 28], "C left in broken ligands by its first dose": [19, 18, 18, 17, 17, 17, 16], "at_225_°C_where_the_cycles_give_no_growth": {"left_on_each_nm2": {"O*": 7.7, "CCHCHC*": 1.9, "CHCCHCHC*": 1.6, "CCHCHCC*": 0.3}, "most_limiting_step": "CCHCHC* → 2 CHC*, in the dose and purge of H2O. Its barrier on the bare face is 1.30 eV. Made ten times faster both ways, it raises the growth a few cycles later from 0.00028 to 0.002, the most of 25 tried that pile up no residue. Over the last 20 of 200 more cycles the mean growth is 0.0019 with that haste, and 0.00027 without."}}, "r²SCAN+rVV10": {"outcomes": {"50 to 100 °C": "no growth of Ir", "125 to 300 °C": "no growth of Ir, with solid C favoured", "325 to 650 °C": "self-limited growth"}, "°C": [100, 150, 200, 250, 300, 350, 400], "Ir in a cycle": [0, 0, 0, 0, 0.063, 1.8, 1.7], "Ir from the precursor alone, with no sink for its carbon": [0, 0, 0, 0, 0, 0, 0], "Ir from the precursor alone, if its residues can form solids, and its carbon graphite, with no barrier": [0, 0, 0, 0, 0, 9.8], "where_the_layer_swings_from_cycle_to_cycle_so_that_the_last_ones'_mean_is_given": "300 °C", "C left in broken ligands by its first dose": [24, 24, 24, 22, 18, 18, 18], "at_300_°C_where_the_cycles_give_no_growth": {"left_on_each_nm2": {"O*": 7.0, "CCHCHC*": 2.1, "CHCCHCHC*": 1.1, "CCHCHCC*": 0.6}}}, "optB88-vdW": {"outcomes": {"50 to 75 °C": "no growth of Ir", "100 to 200 °C": "no growth of Ir, with solid C favoured", "225 °C": "no growth of Ir", "250 to 650 °C": "self-limited growth"}, "°C": [100, 150, 200, 250, 300, 350, 400], "Ir in a cycle": [0, 0, 0, 0.46, 1.9, 1.9, 1.6], "Ir from the precursor alone, with no sink for its carbon": [0, 0, 0, 0, 0, 0, 0], "Ir from the precursor alone, if its residues can form solids, and its carbon graphite, with no barrier": [0, 0, 0, 0, 1.2, 6.7, 44], "C left in broken ligands by its first dose": [18, 18, 17, 17, 17, 17, 16], "at_225_°C_where_the_cycles_give_no_growth": {"left_on_each_nm2": {"O*": 6.0, "CHCCHCHC*": 1.4, "CCHCHCC*": 1.3, "CCHCHC*": 0.55}, "most_limiting_step": "C2H2* → 2 CH*, in the dose and purge of H2O. Its barrier on the bare face is 1.27 eV. Made ten times faster both ways, it raises the growth a few cycles later from 0.13 to 0.4, the most of 27 tried that pile up no residue. Over the last 20 of 200 more cycles the mean growth is 0.26 with that haste, and 0.14 without."}}, "RPBE": {"outcomes": {"50 to 650 °C": "no growth of Ir"}, "°C": [100, 150, 200, 250, 300, 350, 400], "Ir in a cycle": [0, 0, 0, 0, 0, 0, 0], "Ir from the precursor alone, with no sink for its carbon": [0, 0, 0, 0, 0, 0, 0], "Ir from the precursor alone, if its residues can form solids, and its carbon graphite, with no barrier": [0, 0, 0, 0, 0, 0, 0], "C left in broken ligands by its first dose": [0, 0, 0, 0, 0, 0, 0], "at_400_°C_where_the_cycles_give_no_growth": {"left_on_each_nm2": {"O*": 7.4}, "most_limiting_step": "Ir(EtCp)(chd)* → Ir(chd)* + (EtCp)*, in the dose and purge of Ir(EtCp)(chd). Its barrier on the bare face is 0.49 eV. Made ten times faster both ways, it raises the growth a few cycles later from 7e-05 to 0.00065, the most of 36 tried that pile up no residue. Over the last 20 of 200 more cycles the mean growth is 0.00065 with that haste, and 7e-05 without."}}, "rev-vdW-DF2, if every adsorbate crowds every other": {"50 to 650 °C": "no growth of Ir, with solid C favoured"}}, "one_simulated_cycle": {"about": "Cycle 4 of rev-vdW-DF2's simulation at 325 °C, on each nm². Only the largest amounts are given.", "doses": [{"dose": "Ir(EtCp)(chd)", "gases_given_off_less_taken_up": {"H2O(g)": 7.1, "Ir(EtCp)(chd)(g)": -1.6, "H2(g)": 1.0, "C6H6(g)": 0.7, "CO(g)": 0.013}, "left_after_its_purge": {"CCHCHC*": 1.5, "CCCHCHCC*": 1.4, "CHCCHCHC*": 0.2, "cyclo[CCCHCHCHCH]*": 0.18, "CCHCHCC*": 0.065, "C*": 0.064}}, {"dose": "H2O", "gases_given_off_less_taken_up": {"H2(g)": 44, "H2O(g)": -41, "CO2(g)": 17, "C6H6(g)": 0.0059}, "left_after_its_purge": {"O*": 7.5}}]}, "simulated_window_up_to_400_°C": {"rev-vdW-DF2": "250 to 400 °C", "r²SCAN+rVV10": "325 to 400 °C", "optB88-vdW": "250 to 400 °C", "RPBE": "none", "agreement": "The functionals disagree on whether there is one.", "rev-vdW-DF2, if every adsorbate crowds every other": "none", "rev-vdW-DF2, if the steps whose tops weren't found have no barrier": "250 to 400 °C", "what the precursor's own deposition leaves of each window if its carbon can also become graphite with no barrier": {"rev-vdW-DF2": "250 to 275 °C", "r²SCAN+rVV10": "325 °C", "optB88-vdW": "250 to 275 °C"}, "caveat": "Within rev-vdW-DF2's window, a long dose of the precursor by itself favours solid C. It might go on decomposing on that solid, which the model can't show, so a real window may end far lower.", "solids_within_a_cycle": "At 325 °C rev-vdW-DF2 favours solid C after Ir(EtCp)(chd), by 0.63 eV an atom. The model keeps such atoms on top, for another dose to remove, so a real film may be less pure, or that solid."}}